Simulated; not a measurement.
{"material": "amorphous SiO₂/largely crystalline HfO₂ with an oxide layer of 50% Ce and 50% Cs, at 3.6×10¹⁴ cations/cm²", "family": "thinner and thicker dipole layers between amorphous silica and largely crystalline hafnia", "design": {"dopant": "Ce", "codopant": "Cs", "share": 50, "cations": 4}, "added_cations_1e14_per_cm2": {"Ce": 1.81, "Cs": 1.81}, "method": "Learned potentials made this structure. NEP89 quenched the two films, and PET-MAD relaxed them, and then, with every mass set to 25 u, melted the middle of the stack at 5000 K, held it at 3200 K for 4.5 ps, cooled it to 1400 K in 9 ps and then to 100 K, and relaxed it. r²SCAN at 500 eV (PAW, Γ point, dipole correction) then relaxed it for up to 12 steps, towards 0.12 eV/Å. Atoms tagged 0 stayed where the potentials put them, and those tagged 2 moved as one body. The undoped stacks' and crystalline oxides' values were calculated beforehand in the DFT code, with the same PAW files. A threshold shift is the vacuum step of a blank, which is the same stack with a layer of HfO₂, less this stack's. The blank's layer has as many cations as this one. What HSE06 adds to the blank is taken from a blank with eight. No cell was tested for whether bonds still join the silica to the hafnia.", "check_against_measurements": "At this dose the method failed its check. With La, Al and Y, mean shifts from the blank were 0.165 V off, where predicting no shift gives 0.166, though the three came out in the measured order. From the stack with no layer, which wasn't the check's zero, they were 0.05 V off. The measured values were interpolated or scaled from other doses, and the other elements and quantities are unchecked at this one. No measured shift was compared for Ce. No measured shift was compared for Cs.", "limits": "There is no silicon channel, gate metal or fixed charge, and the layer was put at the interface by hand. The potentials have no explicit long-range electrostatics. PET-MAD's energies favour large dipoles more than r²SCAN's do, so it probably exaggerates differences between layers. The slab's free faces can set its gap. The melt's height is fixed by an assumed volume for each oxide, which the added thickness mostly repeats.", "note": "This is one small glass. Its step scatters from glass to glass by 0.6 to 1.2 V, depending on the layer, so only the mean of many is a prediction. A state's shares are as the DFT code divides it among the atoms, and another division would give other shares.", "zero_of_the_shifts": "The blank only adds HfO₂ to HfO₂, which should shift nothing, yet its vacuum step lies 0.21 ± 0.05 V from that of the stack with no layer, for an unknown cause. So the zero of these shifts is unsure by about that much, and those from the blank were mostly more negative than the measured ones.", "threshold_shift_of_all_cells_V": {"mean": -0.886, "standard_error": 0.075, "cells": 119, "mean_from_the_stack_with_no_layer": -0.658}, "r2SCAN": {"vacuum_step_hafnia_less_silica_eV": 0.513, "slab_gap_eV": 0.763, "highest_filled_state_shares": {"O": 0.94, "Si": 0.0, "Hf": 0.05, "Ce": 0.0, "Cs": 0.0}, "lowest_empty_state_shares": {"O": 0.04, "Si": 0.0, "Hf": 0.0, "Ce": 0.96, "Cs": 0.0}, "threshold_shift_V": -1.435, "largest_force_left_eV_per_angstrom": 0.089, "dopants": {"Ce": {"effective_coordination_number": 6.01, "oxygen_bond_angstrom": 2.283, "share_of_its_oxygens_on_Si": 0.42, "share_of_its_oxygens_on_Hf": 0.67}, "Cs": {"effective_coordination_number": 6.79, "oxygen_bond_angstrom": 3.135, "share_of_its_oxygens_on_Si": 0.69, "share_of_its_oxygens_on_Hf": 0.56}}, "Si_O_Si_bridges": 43, "oxygens_on_one_Si": 10, "O_O_bonds": 0}, "structure_from_the_learned_potentials": {"cell_angstrom": [10.5, 10.5, 29.0], "elements": "O O Si Si Si O O O Si O O Si O O Si O Si O Si Si O O O O O Si O Si O O O O Si O Si Si O O Si O O O O Si O O O O O O Si O O Si O O O O O O Si O Si O Si Si O O O Si Si O O O O O O O Hf O O Hf O Hf O Hf Hf O Hf O Hf Hf O O Hf O O O Hf O O O O O O Hf O O Hf O O Hf O O Hf O Hf O Hf O Hf Hf Hf O Hf O Hf O O O Hf O O O O O O O O O Hf O O Hf Ce Ce Cs O O O O O Cs", "tags": "111000111001100110111010000111100000001000100111101011110011111010111000221111211121221112211211222122211221112111112111122122111212121122111112111111111", "positions_angstrom": [[5.734, 0.08, 11.531], [2.478, 10.11, 13.179], [0.748, 6.527, 11.222], [5.177, 0.056, 7.201], [10.236, 8.836, 7.586], [8.065, 0.122, 8.9], [3.539, 3.286, 13.055], [1.781, 10.403, 10.75], [8.267, 2.091, 11.094], [1.141, 4.42, 7.98], [4.697, 5.555, 6.02], [0.416, 3.352, 11.373], [9.239, 0.752, 10.93], [2.021, 5.082, 5.615], [1.091, 3.98, 6.414], [1.506, 7.849, 11.868], [6.001, 9.781, 12.917], [6.965, 6.523, 7.163], [9.003, 9.946, 10.001], [4.837, 4.998, 9.848], [1.123, 6.467, 9.655], [5.476, 10.496, 8.764], [8.046, 6.703, 9.557], [4.266, 1.364, 6.802], [8.49, 2.088, 7.171], [3.159, 6.142, 6.146], [2.283, 10.496, 5.83], [5.52, 0.902, 10.161], [0.889, 4.93, 11.663], [1.499, 2.536, 10.449], [5.124, 6.535, 10.393], [9.384, 10.019, 6.791], [2.674, 8.983, 6.344], [4.204, 9.258, 6.921], [2.622, 1.268, 6.814], [8.585, 3.684, 6.827], [8.774, 4.814, 8.008], [2.877, 6.382, 7.733], [2.371, 1.224, 9.971], [6.706, 0.15, 6.594], [2.934, 7.616, 5.462], [1.292, 8.655, 7.175], [10.451, 9.86, 12.772], [8.154, 0.487, 7.322], [1.854, 2.555, 6.235], [8.217, 8.861, 10.905], [3.227, 4.773, 9.691], [6.837, 1.966, 10.264], [5.287, 4.063, 11.125], [9.471, 7.399, 7.394], [4.845, 4.176, 12.733], [7.084, 4.106, 6.236], [7.178, 6.608, 12.023], [1.409, 9.522, 12.116], [9.356, 3.309, 10.759], [5.389, 8.317, 12.543], [10.009, 3.853, 5.981], [5.543, 4.683, 8.384], [5.081, 10.307, 14.149], [9.698, 6.792, 11.614], [8.277, 7.254, 11.028], [4.697, 5.822, 12.884], [4.089, 10.071, 15.413], [2.164, 1.002, 8.374], [5.541, 6.841, 11.955], [2.068, 5.464, 8.796], [0.384, 2.605, 12.805], [3.977, 1.501, 10.252], [8.092, 2.099, 12.706], [8.352, 6.4, 8.026], [6.032, 5.204, 6.91], [10.206, 9.215, 9.167], [9.425, 3.251, 21.893], [1.919, 10.112, 21.275], [10.08, 1.666, 19.981], [8.436, 1.26, 15.647], [7.96, 9.151, 16.726], [2.978, 7.995, 19.792], [3.361, 8.512, 21.723], [4.957, 6.848, 17.92], [7.642, 4.426, 19.814], [8.907, 8.434, 18.277], [10.003, 8.596, 23.538], [5.876, 3.587, 20.496], [1.949, 1.517, 23.2], [3.13, 1.475, 21.537], [9.1, 0.673, 13.68], [4.991, 5.658, 20.533], [5.81, 3.82, 15.857], [4.178, 3.294, 21.689], [8.736, 1.333, 21.689], [0.78, 10.497, 19.561], [0.234, 8.545, 19.379], [6.86, 4.668, 22.434], [6.075, 10.446, 20.487], [1.503, 2.46, 17.545], [9.816, 6.946, 21.652], [7.262, 7.658, 23.465], [5.987, 6.532, 22.513], [5.719, 2.02, 16.487], [9.93, 10.087, 21.398], [1.554, 3.468, 21.4], [2.03, 8.563, 23.353], [6.895, 1.972, 21.115], [3.193, 0.949, 15.571], [0.676, 6.838, 23.113], [1.773, 6.727, 21.414], [2.139, 1.702, 19.777], [6.117, 7.363, 19.552], [2.337, 4.866, 19.474], [1.942, 4.943, 23.423], [6.95, 0.363, 16.907], [9.703, 3.362, 17.76], [5.975, 3.83, 13.854], [10.209, 1.634, 16.772], [3.33, 8.704, 15.755], [8.769, 5.155, 21.654], [10.023, 6.651, 17.822], [0.733, 3.268, 19.397], [4.914, 3.692, 18.674], [1.12, 6.739, 19.316], [3.073, 5.088, 21.714], [0.561, 3.3, 23.094], [3.99, 4.458, 16.291], [8.432, 8.455, 22.06], [9.945, 1.335, 23.381], [3.66, 8.562, 17.875], [10.208, 5.052, 19.839], [7.116, 0.695, 18.756], [7.429, 10.248, 22.057], [3.783, 5.291, 18.061], [9.966, 5.126, 23.434], [5.283, 9.152, 19.017], [5.446, 8.303, 21.276], [7.463, 6.75, 21.087], [7.606, 6.852, 18.318], [3.991, 6.679, 22.775], [4.357, 10.436, 21.961], [4.983, 10.133, 16.802], [7.793, 8.89, 19.904], [8.628, 5.079, 18.18], [4.66, 1.37, 19.849], [0.356, 1.151, 14.938], [0.737, 10.185, 22.987], [2.235, 1.708, 13.775], [3.674, 1.636, 17.951], [0.656, 8.111, 15.337], [10.108, 10.472, 17.797], [7.534, 9.92, 13.439], [2.325, 6.823, 17.668], [2.469, 10.191, 18.23], [7.435, 4.635, 16.588], [8.864, 4.773, 13.916]]}, "structure_after_r2SCAN": {"cell_angstrom": [10.5, 10.5, 29.0], "elements": "O O Si Si Si O O O Si O O Si O O Si O Si O Si Si O O O O O Si O Si O O O O Si O Si Si O O Si O O O O Si O O O O O O Si O O Si O O O O O O Si O Si O Si Si O O O Si Si O O O O O O O Hf O O Hf O Hf O Hf Hf O Hf O Hf Hf O O Hf O O O Hf O O O O O O Hf O O Hf O O Hf O O Hf O Hf O Hf O Hf Hf Hf O Hf O Hf O O O Hf O O O O O O O O O Hf O O Hf Ce Ce Cs O O O O O Cs", "tags": "111000111001100110111010000111100000001000100111101011110011111010111000221111211121221112211211222122211221112111112111122122111212121122111112111111111", "positions_angstrom": [[5.729, 0.011, 11.484], [2.49, 10.072, 13.126], [0.768, 6.487, 11.212], [5.177, 0.056, 7.201], [10.236, 8.836, 7.586], [8.065, 0.122, 8.9], [3.455, 3.206, 12.934], [1.83, 10.333, 10.699], [8.272, 2.051, 11.13], [1.141, 4.42, 7.98], [4.697, 5.555, 6.02], [0.448, 3.303, 11.385], [9.218, 0.683, 10.978], [2.021, 5.082, 5.615], [1.091, 3.98, 6.414], [1.602, 7.764, 11.833], [5.995, 9.635, 12.813], [6.965, 6.523, 7.163], [8.986, 9.911, 9.998], [4.818, 4.928, 9.834], [1.101, 6.447, 9.634], [5.476, 10.496, 8.764], [8.059, 6.647, 9.559], [4.266, 1.364, 6.802], [8.49, 2.088, 7.171], [3.159, 6.142, 6.146], [2.283, 10.496, 5.83], [5.525, 0.888, 10.162], [0.9, 4.892, 11.643], [1.492, 2.482, 10.432], [5.116, 6.444, 10.379], [9.384, 10.019, 6.791], [2.674, 8.983, 6.344], [4.204, 9.258, 6.921], [2.622, 1.268, 6.814], [8.585, 3.684, 6.827], [8.774, 4.814, 8.008], [2.877, 6.382, 7.733], [2.388, 1.189, 9.973], [6.706, 0.15, 6.594], [2.934, 7.616, 5.462], [1.292, 8.655, 7.175], [10.463, 9.666, 12.632], [8.154, 0.487, 7.322], [1.854, 2.555, 6.235], [8.175, 8.808, 10.845], [3.206, 4.733, 9.673], [6.852, 1.935, 10.286], [5.266, 3.953, 11.068], [9.471, 7.399, 7.394], [4.822, 4.026, 12.678], [7.084, 4.106, 6.236], [7.2, 6.529, 12.004], [1.462, 9.44, 12.057], [9.378, 3.248, 10.789], [5.346, 8.203, 12.419], [10.009, 3.853, 5.981], [5.543, 4.683, 8.384], [5.085, 10.099, 14.059], [9.727, 6.795, 11.606], [8.29, 7.21, 11.024], [4.762, 5.671, 12.879], [4.034, 9.688, 15.22], [2.164, 1.002, 8.374], [5.557, 6.711, 11.931], [2.068, 5.464, 8.796], [0.447, 2.562, 12.814], [3.986, 1.487, 10.243], [8.108, 2.007, 12.737], [8.352, 6.4, 8.026], [6.032, 5.204, 6.91], [10.206, 9.215, 9.167], [9.514, 2.691, 21.645], [2.008, 9.551, 21.027], [10.158, 1.1, 19.706], [8.464, 0.789, 15.514], [8.003, 8.603, 16.454], [3.055, 7.438, 19.534], [3.45, 7.952, 21.475], [5.009, 6.298, 17.646], [7.712, 3.87, 19.578], [8.962, 7.904, 18.021], [10.092, 8.035, 23.29], [5.959, 3.012, 20.235], [2.038, 0.956, 22.952], [3.219, 0.915, 21.289], [9.103, 0.454, 13.548], [5.066, 5.095, 20.27], [5.823, 3.308, 15.75], [4.268, 2.733, 21.441], [8.825, 0.772, 21.441], [0.852, 9.918, 19.328], [0.278, 7.977, 19.159], [6.949, 4.107, 22.186], [6.168, 9.876, 20.251], [1.536, 1.937, 17.324], [9.905, 6.385, 21.404], [7.351, 7.098, 23.216], [6.076, 5.971, 22.265], [5.751, 1.475, 16.206], [10.019, 9.526, 21.15], [1.643, 2.907, 21.152], [2.119, 8.003, 23.105], [6.992, 1.401, 20.839], [3.16, 0.555, 15.494], [0.765, 6.278, 22.865], [1.862, 6.167, 21.166], [2.22, 1.158, 19.536], [6.17, 6.796, 19.301], [2.406, 4.314, 19.224], [2.031, 4.382, 23.174], [6.948, -0.209, 16.635], [9.743, 2.845, 17.589], [5.932, 3.533, 13.748], [10.196, 1.128, 16.658], [3.316, 8.281, 15.46], [8.858, 4.595, 21.406], [10.09, 6.111, 17.56], [0.795, 2.733, 19.187], [5.03, 3.172, 18.352], [1.172, 6.193, 19.075], [3.162, 4.528, 21.466], [0.65, 2.74, 22.846], [3.927, 3.866, 16.061], [8.521, 7.894, 21.812], [10.034, 0.774, 23.133], [3.72, 8.031, 17.626], [10.282, 4.527, 19.608], [7.146, 0.156, 18.455], [7.518, 9.688, 21.809], [3.801, 4.77, 17.807], [10.055, 4.565, 23.186], [5.342, 8.6, 18.766], [5.535, 7.743, 21.028], [7.545, 6.2, 20.828], [7.665, 6.326, 18.067], [4.08, 6.118, 22.527], [4.446, 9.876, 21.713], [4.944, 9.635, 16.608], [7.846, 8.364, 19.644], [8.686, 4.561, 17.973], [4.758, 0.864, 19.636], [0.345, 0.898, 14.772], [0.826, 9.624, 22.739], [2.229, 1.649, 13.869], [3.729, 1.121, 17.774], [0.703, 7.59, 15.083], [10.17, 9.885, 17.568], [7.53, 9.723, 13.309], [2.377, 6.295, 17.406], [2.522, 9.638, 18.019], [7.485, 4.098, 16.405], [8.79, 4.722, 13.891]]}, "run_times": ["melt and quench of 2 cells with the learned potential PET-MAD, 64 runs (153 atoms): 3,071 to 5,132 s each on 4 vCPUs (AMD EPYC, Intel Xeon).", "r²SCAN relaxation, 125 runs (153 atoms): 310 to 4,930 s each on 16 vCPUs (AMD EPYC, Intel Xeon).", "HSE06 single point, 4 runs (153 atoms): 398 to 984 s each on 16 vCPUs (AMD EPYC, Intel Xeon).", "r²SCAN relaxation, with no result as it passed its time limit: 21,604 s on 16 vCPUs (AMD EPYC)."]}